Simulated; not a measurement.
{"formula": "Li2PtIn", "space_group": "F-43m", "property": "orbital make-up of the electronic states", "method": {"name": "r²SCAN, with Löwdin's projections of the states", "program": "our DFT code", "known_error": "In our tests on 61 crystals, our DFT code and VASP agreed within 0.05 eV on a centre and 1 point on a share nine times in ten, but another choice of orbitals often changes a share by 10 to 60% of itself, and typically moves a centre by 0.1 eV, or by 0.3 for an early metal's d and 0.7 for a metal's p."}, "notes": ["Our DFT code projects the states on free atoms' orbitals, made orthogonal by Löwdin's method, and our own script averages over energy, so counts and shares are approximate.", "A shell's centre is the mean energy of the middle 80% of its filled states, over all its element's atoms, and its marks are the means around their 10% and 90% points. Its count includes its share of the bonds, so a formally empty shell has one too.", "Energies are from the Fermi level, and states are counted down to −12 eV, or −17 for In 5s and In 5p. A shell may have gaps between its marks, so its centre is a mean and needn't be a level. Weight in a distant band can pull a mark far out, and the centre too.", "Densities of states are of both spins, and are converged to about 5%, except beside narrow peaks and in dips. Those at the Fermi level are averaged over about 0.1 eV, so beside a steep edge they take in its tail.", "The rest of the states lies in shells that aren't named, such as most elements' outer s, or in no orbital, as between the atoms. Most metals' empty p shells aren't projected on, so their neighbours' counts and shares take in part of that weight.", "These states are calculated without spin–orbit coupling, which would split In 5p and Pt 5d."], "values": {"filled_shells": {"Pt 5d": {"electrons_per_atom": 9.2, "centre_eV": -3.06, "lower_mark_eV": -4.0, "upper_mark_eV": -2.1}, "In 5s": {"electrons_per_atom": 1.3, "centre_eV": -5.98, "lower_mark_eV": -7.7, "upper_mark_eV": -1.6}, "In 5p": {"electrons_per_atom": 2.5, "centre_eV": -2.72, "lower_mark_eV": -4.8, "upper_mark_eV": -0.3}}, "states_at_the_fermi_level_per_eV_per_atom": 0.34, "mean_states_per_eV_per_atom_in_ranges_from_the_fermi_level": {"−1.5 to 0 eV": 0.29, "−0.3 to 0 eV": 0.34, "0 to 0.3 eV": 0.33, "0 to 1.5 eV": 0.29}, "shares_at_the_fermi_level_percent": {"In 5p": 55, "Pt 5d": 21, "In 5s": 5, "the rest": 19}, "states_at_the_fermi_level_per_eV_per_atom_of_its_element": {"Pt 5d": 0.29, "In 5s": 0.07, "In 5p": 0.75}}, "structure": {"cell": {"a": 6.327}, "sites": [["Li", "4a", 0, 0, 0], ["Li", "4c", 0.25, 0.25, 0.25], ["Pt", "4b", 0.5, 0.5, 0.5], ["In", "4d", 0.75, 0.75, 0.75]], "relaxed_in": "r²SCAN", "starting_structure": "a calculated one from the Materials Project"}, "ground_state": {"method": "r²SCAN", "program": "our DFT code", "energy_above_hull_meV_per_atom": 0, "magnetic_order": "none"}, "notes_on_the_results": {"notes": ["Within 1.5 eV of the Fermi level the density of states, per eV and atom and averaged over about 0.1 eV, is highest (0.35) at −0.15 eV. Within 1.5 eV of the Fermi level it is lowest (0.16) at the lower end of that range."]}, "run_times": {"this_property": ["Our DFT code, r²SCAN single point with density of states (4 atoms, 10×10×10 k-mesh, 18×18×18 k-mesh for the density of states): 11 s on 4 vCPUs (AMD EPYC)."]}}